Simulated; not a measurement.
{"formula": "LiBiPd2O4", "space_group": "P4/nmm", "property": "electronic permittivity and Born charges", "method": {"name": "HSE06 perturbation theory, with the ions held, on the structure from r²SCAN", "program": "dft", "known_error": "In our tests of HSE06 on 19 crystals without moments, the electronic permittivity was typically 2% from the measured one, and at worst 35% too low."}, "notes": ["The indices and the reflectance, at normal incidence, hold well below the gap and above the vibrations, and the polarisability is by Clausius and Mossotti's relation. A single permittivity is a mean over directions, and the single index and the reflectance follow from the mean electronic permittivity. The principal indices are listed lowest first, and the birefringence is their spread.", "Tensors have x along a and y in the plane of a and b, and a Born tensor is that of the atom at its site's listed position, with a row for each direction of the field.", "The structure's stability wasn't tested in HSE06.", "The values leave out spin–orbit coupling."], "caution": "Some of these results are doubtful; see the notes after them.", "values": {"electronic_permittivity": 6.67, "refractive_index": 2.58, "principal_refractive_indices": [2.498, 2.624, 2.624], "birefringence": 0.125, "reflectance_below_the_gap": 0.195, "electronic_polarisability_Å3_per_formula_unit": 16.2, "electronic_permittivity_tensor": [[6.88, 0, 0], [0, 6.88, 0], [0, 0, 6.24]], "born_charges_e": [{"site": "Li", "mean": 1.12, "tensor": [[1.09, 0, 0], [0, 1.09, 0], [0, 0, 1.2]]}, {"site": "Bi", "mean": 4.21, "tensor": [[3.78, 0, 0], [0, 3.78, 0], [0, 0, 5.06]]}, {"site": "Pd", "mean": 1.25, "tensor": [[1.63, 0.27, -1.82], [0.27, 1.63, -1.82], [-1.15, -1.15, 0.48]]}, {"site": "O", "mean": -1.96, "tensor": [[-2.5, 0, 0], [0, -1.57, -0.7], [0, -0.47, -1.8]]}]}, "structure": {"origin_choice": 2, "cell": {"a": 6.906, "c": 4.364}, "sites": [["Li", "2a", 0.75, 0.25, 0], ["Bi", "2c", 0.25, 0.25, -0.0103], ["Pd", "4e", 0, 0, 0.5], ["O", "8i", 0.25, 0.5239, 0.2622]], "relaxed_in": "r²SCAN", "starting_structure": "a measured one from the Crystallography Open Database"}, "ground_state": {"method": "r²SCAN", "program": "dft", "energy_above_hull_meV_per_atom": 0, "magnetic_order": "none"}, "notes_on_the_results": {"notes": ["Where the gap without exact exchange is narrow or closed, as it is here, HSE06's electronic permittivity can be far off. In our test on PbS, as HSE06 relaxed it, it was 24% too low.", "The remaining notes are on the crystal's structure and ground state.", "In our tests on compounds of Rh, Ir, Pd, Pt or Au with oxygen or a halogen, so narrow a gap in r²SCAN was typically 45 to 65% narrower than HSE06's, which may itself be too wide."]}, "run_times": {"this_property": ["HSE06 single point (16 atoms, 48 k-points): 19 s on 16 vCPUs (AMD EPYC).", "HSE06 DFPT permittivity and Born charges with their ground state (16 atoms, 48 k-points, further k-points of its own for the field's response): 74 s on 32 vCPUs (AMD EPYC).", "Together these used 45 vCPU-minutes."]}}